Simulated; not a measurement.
{"formula": "Hf6CrAl2", "space_group": "P-62m", "property": "plasma frequency and Fermi velocity", "method": {"name": "r²SCAN", "program": "The DFT code and BoltzTraP2 26.3.1", "known_error": "In our tests on 28 metals, its plasma frequencies missed the measured ones by 13% in the median and were mostly too high, most of all in the magnets Fe and FeSn, at 1.7 and 2.6 times the measured."}, "notes": ["BoltzTraP2 interpolated the bands from 110 irreducible k-points. The sums over the Fermi surface are at 300 K, without spin–orbit coupling, averaged over magnetic domains. The plasma frequency is Drude's, unscreened. All electrons are taken to have one mean free path λ, which isn't calculated. Correlations that make electrons heavier are left out.", "These are the figures of the magnetic order that is given, and can change much with that order.", "The remaining notes are on the crystal's structure and ground state.", "r²SCAN puts the magnetic metals Cr, Fe and Co too low in energy beside many of their compounds, so one that has been made can seem unstable, most of all where that element is among its competing phases.", "r²SCAN can give a metal moments that are too large, or that the real one lacks, and can choose the wrong order."], "structure": {"cell": {"a": 7.873, "c": 3.356}, "sites": [["Hf", "3f", 0.3892, 0, 0], ["Hf", "3g", 0.7368, 0, 0.5], ["Cr", "1a", 0, 0, 0], ["Al", "2d", "1/3", "2/3", 0.5]], "relaxed_in": "r²SCAN", "starting_structure": "a calculated one from the Alexandria database"}, "values": {"plasma_frequency_eV": 1.96, "rms_fermi_velocity_1e5_m_per_s": 2.0, "resistivity_times_mean_free_path_1e-16_ohm_m2": 28.0, "lowest_plasma_frequency_eV": 1.4, "highest_plasma_frequency_eV": 2.76, "resistivity_times_mean_free_path_along_best_axis_1e-16_ohm_m2": 15.0, "resistivity_times_mean_free_path_along_worst_axis_1e-16_ohm_m2": 49.1}, "ground_state": {"method": "r²SCAN", "program": "dft", "energy_above_hull_meV_per_atom": 57, "magnetic_order": "antiferromagnetic"}, "notes_on_the_results": {"notes": ["The plasma frequency is 1.40 eV in the ab plane and 2.76 along c, with a root mean square of 1.96. On their own k-mesh, these sums have 0.74 states per eV and atom at the Fermi level.", "The resistivity times λ is 49.1 × 10⁻¹⁶ Ω m² in the ab plane and 15.0 along c, with a harmonic mean of 28.0."]}, "run_times": {"this_property": ["r²SCAN single point with band energies, 3 runs (18 atoms, 256 k-points, spin-polarised): from 2.2 min (bands at 48 k-points) to 8.8 min (bands at 320 k-points) on 16 vCPUs (Intel Xeon), summing to 15 min.", "BoltzTraP2, band interpolation and Boltzmann transport, 2 runs (18 atoms, 20 bands): 4 s (48 irreducible k-points) and 5 s (110 irreducible k-points) on 4 vCPUs (AMD EPYC).", "Together these used 4.1 vCPU-hours."]}}